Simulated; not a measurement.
{"formula": "GdFe3(BO3)4", "space_group": "R32", "property": "magnetic ordering temperature, exchange couplings and magnons", "method": {"name": "r²SCAN+U (U = 2.5 eV on Fe) fit to collinear orders' energies, with a classical Monte Carlo", "program": "The DFT code and UppASD 6.0.2", "known_error": "On oxides and fluorides with a U it was mostly too low, and came within a quarter of the measured ordering temperature for 7 of 9 in our first test but only 1 of 11 in a second, where it gave 0.1 to 2 times the measured one, and it was far too high for a ferromagnetic iodide."}, "notes": ["The couplings are from the energies of collinear orders, with the relaxed crystal held. 24 runs were made, in cells of up to 40 atoms. The k-meshes have 24 to 54 points.", "The magnons are from linear spin-wave theory without anisotropy.", "The Curie–Weiss temperature is much rougher than an ordering temperature, and can have the wrong sign where couplings compete.", "A coupling's neighbours are the number of such pairs that an atom of its first site has, on average.", "With a U the couplings and magnons may still be too strong. Classical spins order too low, which can hide that in the temperature.", "The remaining notes are on the crystal's structure and ground state.", "In our tests on oxides, the gap in r²SCAN with a U missed measured ones by 0.5 eV on average, and was about as often too wide as too narrow.", "r²SCAN+U can choose the wrong magnetic order, or give one to a crystal that really has none."], "structure": {"cell": {"a": 9.578, "c": 7.6}, "sites": [["Gd", "3a", 0, 0, 0], ["Fe", "9d", 0.5488, 0, 0], ["B", "3b", 0, 0, 0.5], ["B", "9e", 0.4489, 0, 0.5], ["O", "9e", 0.5923, 0, 0.5], ["O", "9e", 0.8562, 0, 0.5], ["O", "18f", 0.0237, 0.2112, 0.1826]], "relaxed_in": "r²SCAN+U (U = 2.5 eV on Fe)", "starting_structure": "a measured one from the Crystallography Open Database"}, "values": {"neel_temperature_K": 38, "mean_field_temperature_K": 68, "curie_weiss_temperature_K": -62, "model_keeps_the_order": true, "magnon_bandwidth_meV": 8.8, "fastest_magnon_speed_km_per_s": 0.88, "slowest_magnon_speed_km_per_s": 0.58, "mean_spins_with_what_they_induce_μB": {"Gd": 7.0, "Fe": 5.0}, "chief_couplings": [{"pair": "Fe–Fe", "distance_Å": 3.2, "neighbours": 2, "spins": "opposed", "J_meV": -7.0}, {"pair": "Fe–Fe", "distance_Å": 4.38, "neighbours": 2, "spins": "opposed", "J_meV": -0.26}, {"pair": "Fe–Fe", "distance_Å": 4.86, "neighbours": 4, "spins": "parallel", "J_meV": -1.13}, {"pair": "Fe–Fe", "distance_Å": 5.43, "neighbours": 2, "spins": "parallel", "J_meV": -0.15}, {"pair": "Fe–Fe", "distance_Å": 6.08, "neighbours": 4, "spins": "opposed", "J_meV": -1.54}, {"pair": "Fe–Fe", "distance_Å": 6.08, "neighbours": 2, "spins": "opposed", "J_meV": -1.11}, {"pair": "Fe–Fe", "distance_Å": 6.2, "neighbours": 2, "spins": "parallel", "J_meV": -0.23}, {"pair": "Fe–Fe", "distance_Å": 7.19, "neighbours": 4, "spins": "opposed", "J_meV": -0.05}, {"pair": "Fe–Fe", "distance_Å": 7.5, "neighbours": 2, "spins": "parallel", "J_meV": -0.1}, {"pair": "Gd–Fe", "distance_Å": 3.78, "neighbours": 6, "spins": "parallel", "J_meV": 0.38}, {"pair": "Gd–Fe", "distance_Å": 4.32, "neighbours": 3, "spins": "opposed", "J_meV": -0.05}, {"pair": "Gd–Fe", "distance_Å": 5.26, "neighbours": 3, "spins": "opposed", "J_meV": 0.06}, {"pair": "Gd–Fe", "distance_Å": 5.79, "neighbours": 6, "spins": "opposed", "J_meV": -0.02}, {"pair": "Gd–Gd", "distance_Å": 7.5, "neighbours": 6, "spins": "parallel", "J_meV": 0.02}]}, "measured": ["Measured on GdFe3(BO3)4 (P3121): Néel temperature 37 K (for Fe, of the Fe moments, by specific heat and spectroscopy, on a single crystal)."], "ground_state": {"method": "r²SCAN+U", "program": "dft", "energy_above_hull_meV_per_atom": 10, "magnetic_order": "antiferromagnetic"}, "notes_on_the_results": {"notes": ["They are fitted to E = −Σ J e·e over pairs of unit vectors, so a positive J favours parallel spins. There are 16 couplings, out to 7.5 Å, which take in those of longer bonds. Of the couplings, 2 are too small to tell from none, and taken as none. The fit misses the energies by 0.01 meV per spin, where those energies span 18 meV per spin.", "All of one atom's couplings add up to: Gd +2.48, Fe +18.4 meV. In such a sum each counts as positive where it favours this order. In the model, parallel spins lie 17 meV per spin above this order, with the structure held.", "In the model this order is stable against every small turn, so no spiral, canting or other order lies lower.", "With the same couplings, quantum spins that all had one S would have mean-field and Curie–Weiss temperatures (S + 1)/S times as large as these classical ones. But the model's moments differ in size, and if the real spins do too, no such factor holds."]}, "run_times": {"this_property": ["r²SCAN+U single point, 7 runs (spin-polarised): from 26 s (20 atoms, 54 k-points) to 41 s (40 atoms, 3×3×3 k-mesh) on 4 vCPUs (AMD EPYC), summing to 4.0 min.", "r²SCAN+U single point, 17 runs (40 atoms, spin-polarised): from 14 s (24 k-points) to 31 s (3×3×3 k-mesh) on 16 vCPUs (AMD EPYC), summing to 6.0 min.", "UppASD, classical Heisenberg Monte Carlo temperature scan with the model's ground state and spin waves (8 spins and 114 couplings per cell, supercells of some thousands of spins): 29 s on 16 vCPUs (AMD EPYC).", "Together these used 2.0 vCPU-hours."]}}